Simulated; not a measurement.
{"fragment": "H2", "formula": "H2", "covered_by": "Si*, 18 in the cell, or 11.8 a nm²", "face": "TaSi₂(10-12)", "about": "Part of a network of reactions for the thermal atomic layer deposition of TaSi2 on itself. The slab was cut from the crystal at rev-vdW-DF2's lattice (a = 4.800, c = 6.586 Å), and is 7.6 Å thick, with its lowest 52% of atoms held and Si outermost. In rev-vdW-DF2 it had the lowest surface energy of 24 endings of 6 low-index faces that aren't polar, each in its smallest cell, at chemical potentials midway between those of the film's equilibria with its two neighbouring solids. In rev-vdW-DF2's tests of this slab with Cl, CO and an adatom, a finer k-mesh than the energies' moved an energy of adsorption by up to 0.009 eV (0.6%), a wider cell (where the site was the same) by 0.01 eV (0.7%), and more held layers by 0.06 eV (3.8%), where the percentages are of those energies' mean size.", "method": "Plane-wave PAW DFT in our DFT code. rev-vdW-DF2 made the structures and vibrations, from starts that learned potentials proposed, and r²SCAN+rVV10, optB88-vdW and RPBE are single points on those structures. optB88-vdW is close kin to rev-vdW-DF2, so their agreement shows little. RPBE has no dispersion, so it binds large fragments too weakly, to the slab and to each other. A star marks what is adsorbed. Energies are electronic, with no zero-point energy unless they say so. PET-MAD ran with D3 dispersion. The slab is Ta27Si60, with its lowest 45 atoms held, in a cell of 1.53 nm² by 25 Å, with a dipole correction. Its k-mesh is 2×2 shifted for structures and 3×3 shifted for energies, which are extrapolated from a Gaussian smearing of 0.2 eV. Each energy had a search for lower electronic states. rev-vdW-DF2's also tested for a magnet, and the other methods have spin only where it found one. In a bond or a structure the slab's atoms are marked (s) and the layer's (l), and z is from the slab's highest atom under the layer alone. Atoms count as bonded within 1.22 times the sum of their covalent radii plus 0.1 Å, and hollows of different stacking aren't told apart. Wavenumbers are with the slab held still, so by the reduced mass the stretch of a bond to one of its atoms is too low, by up to about half where that atom is much the lighter. The layer is held still too, so the stretch of a heavy atom's bond to one of its light atoms can be several times too low. The layer serves as the surface. Its atoms stay near their places in the lowest arrangement found in which all touch the slab, and none of the slab's moves by over about 1.8 Å. Each energy is taken against that layer alone. Whatever the equation names is added to the whole layer. Whether such a layer would form, or last at a process's temperature, isn't tested here.", "the_layer_alone_in_rev-vdW-DF2": {"copies_by_their_bonds": {"Si to 1 Si and 1 Ta": 5, "Si to 3 Si and 1 Ta": 4, "Si to 2 Si and 2 Ta": 4, "Si to 1 Si": 2, "Si to 4 Si and 2 Ta": 1, "Si to 1 Si and 2 Ta": 1, "no bond to the slab": 1}, "contacts_of_bonding_length_between_copies": {"Si–Si": 20}, "it_rebuilds_the_face": "It moves atoms of the slab by up to about 1.6 Å."}, "known_errors": ["Against 9 binding energies of H, O and small molecules on Ru, Rh and Ir, derived from measurements, the mean absolute error was 0.33 eV (29% of the mean size) in rev-vdW-DF2, 0.49 (43%) in r²SCAN+rVV10, 0.33 (29%) in optB88-vdW and 0.29 (25%) in RPBE. In rev-vdW-DF2, all of them were too strong. RPBE's error is mostly that of NH₃ and two alkanes, which it binds too weakly or not at all. In rev-vdW-DF2, 7 differences between them of over 0.2 eV (0.61 on average) were 25% off, and 100% had the right sign. So rev-vdW-DF2 missed our pass mark (0.2 eV and 25%, with differences under 50% off and 85% right in sign). Trends between faces are barely tested. No measured case had a halogen, a precursor or a large ligand, or was on Mo or a compound.", "That check is of clean faces. Among spectators only two values were checked, water's binding among O on Ru and CO's barrier to burning among O on Rh (with 0.44 of a layer, against the measured 0.5), and the mean absolute error was 0.18 eV (20% of the mean size) in rev-vdW-DF2, 0.33 (37%) in r²SCAN+rVV10, 0.18 (21%) in optB88-vdW and 0.27 (30%) in RPBE. These are too few for a pass.", "A lower arrangement may exist. A fragment that is no step's reactant has seldom had such a start.", "Of 161 random states and tops on covered faces, a search twice as long from another seed found one lower by over 0.1 eV for 29 (18%), by 1.12 eV at most, and only a higher one for 25. It found one for 1 of the 2 that had none.", "In 14 random cases with no spin in the narrower cells, VASP's r²SCAN+rVV10 gave the saddles' heights over their two ends within 0.008 eV of this program's on average (1.0% of their mean size), and 0.04 eV at worst."], "search": "The learned potential PET-MAD relaxed 40 starts, and then 16 changes to the lowest. The starts brought the free molecule down onto the layer, so a lower form may lie behind a barrier. Another learned potential relaxed the lowest again, with more starts. DFT relaxed 5 of the proposed structures.", "reaction": "H2(g) → H2*", "its_energy_eV": {"covered": {"rev-vdW-DF2": -0.08, "r²SCAN+rVV10": -0.06, "optB88-vdW": -0.09, "RPBE": 0.03, "range": "0.12 eV, of values near zero (0.03 eV without RPBE)", "signs": "too near zero to tell"}, "clean": {"rev-vdW-DF2": -0.06, "r²SCAN+rVV10": -0.05, "optB88-vdW": -0.07, "RPBE": 0.01}}, "rise_from_the_clean_face_eV": {"rev-vdW-DF2": -0.02, "r²SCAN+rVV10": -0.01, "optB88-vdW": -0.02, "RPBE": 0.02, "range": "0.04 eV, of values near zero (0.01 eV without RPBE)", "signs": "too near zero to tell"}, "in_rev-vdW-DF2": {"bonded": "no bond to the slab", "bonded_on_the_clean_face": "no bond to the slab", "bonds_to_the_slab_Å": "none, and the nearest contact is 3.36 Å", "own_bonds_Å": {"H1–H2": 0.75}, "bader_charge_e": -0.02, "bader_charges_e": {"H1": -0.01, "H2": -0.01}, "work_function_eV": {"the_layer_alone": 4.92, "with_it": 4.92}, "wavenumbers_cm-1": "68 117 131 163 188 4242", "structure_Å": "H1 0.00 0.00 2.49; H2 0.63 0.40 2.39"}, "run_times": ["a search for a fragment's layers with the learned potential PET-MAD (120 atoms): 3,167 s on 16 vCPUs (AMD EPYC).", "anneals by molecular dynamics, and relaxations with a learned potential, and not DFT (105 atoms): 94 s on one shared H100.", "relaxations with a learned potential, and not DFT, 2 runs (105 to 107 atoms): 2 to 6 s each on one shared H100.", "rev-vdW-DF2 relaxation of a slab in our DFT code, 9 runs (105 to 107 atoms): 73 to 817 s each on 16 vCPUs (AMD EPYC, Intel Xeon).", "rev-vdW-DF2 single point on a slab in our DFT code, with a search for lower electronic states, 4 runs (105 to 107 atoms): 61 to 1,091 s each on 16 vCPUs (AMD EPYC, Intel Xeon).", "a search for a fragment's poses with the learned potential PET-MAD (107 atoms): 170 s on 16 vCPUs (AMD EPYC).", "r²SCAN+rVV10 single point on a slab in our DFT code, with a search for lower electronic states, 2 runs (105 to 107 atoms): 172 to 565 s each on 16 vCPUs (AMD EPYC, Intel Xeon).", "optB88-vdW single point on a slab in our DFT code, with a search for lower electronic states, 2 runs (105 to 107 atoms): 62 to 97 s each on 16 vCPUs (AMD EPYC).", "RPBE single point on a slab in our DFT code, with a search for lower electronic states, 2 runs (105 to 107 atoms): 51 to 170 s each on 16 vCPUs (AMD EPYC, Intel Xeon).", "rev-vdW-DF2 force constants of an adsorbate by finite differences in our DFT code (107 atoms): 279 s on 16 vCPUs (AMD EPYC)."]}